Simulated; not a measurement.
{"formula": "LaAsO4", "space_group": "P2_1/c", "property": "electronic permittivity and Born charges", "method": {"name": "HSE06 perturbation theory, with the ions held, on the structure from r²SCAN", "program": "dft", "known_error": "In our tests of HSE06 on 19 crystals without moments, the electronic permittivity was typically 2% from the measured one, and at worst 35% too low."}, "notes": ["Those differ slightly, which adds to the error of any difference between the runs, and can by itself fail a check.", "The indices and the reflectance, at normal incidence, hold well below the gap and above the vibrations, and the polarisability is by Clausius and Mossotti's relation. A single permittivity is a mean over directions, and the single index and the reflectance follow from the mean electronic permittivity. The principal indices are listed lowest first, and the birefringence is their spread.", "Tensors have x along a and y in the plane of a and b, and a Born tensor is that of the atom at its site's listed position, with a row for each direction of the field. An element's sites are numbered in the structure's order.", "The structure's stability wasn't tested in HSE06.", "The remaining notes are on the crystal's structure and ground state.", "The gap in r²SCAN is typically 20 to 30% too narrow, by our tests."], "caution": "Some of these results are doubtful; see the notes after them.", "values": {"electronic_permittivity": 3.4, "refractive_index": 1.84, "principal_refractive_indices": [1.826, 1.826, 1.881], "birefringence": 0.055, "reflectance_below_the_gap": 0.088, "electronic_polarisability_Å3_per_formula_unit": 8.86, "electronic_permittivity_tensor": [[3.54, 0, 0], [0, 3.33, 0], [0, 0, 3.34]], "born_charges_e": [{"site": "La", "mean": 4.27, "tensor": [[4.18, 0.34, -0.07], [0.02, 4.34, -0.08], [-0.1, -0.2, 4.29]]}, {"site": "As", "mean": 3.53, "tensor": [[3.96, -0.04, -0.02], [-0.03, 3.35, 0.13], [0.01, 0.07, 3.29]]}, {"site": "O1", "mean": -1.98, "tensor": [[-1.75, -0.39, -0.11], [-0.43, -2.27, -0.07], [-0.09, 0.02, -1.93]]}, {"site": "O2", "mean": -1.96, "tensor": [[-2.23, 0.29, 0.08], [0.37, -2.51, -0.18], [0.09, -0.3, -1.16]]}, {"site": "O3", "mean": -1.95, "tensor": [[-2.1, 0.25, 0.26], [0.2, -1.62, -0.57], [0.3, -0.47, -2.12]]}, {"site": "O4", "mean": -1.91, "tensor": [[-2.07, 0.02, -0.14], [0.05, -1.3, 0.53], [-0.21, 0.52, -2.37]]}]}, "structure": {"cell": {"a": 6.777, "b": 7.234, "c": 8.448, "beta": 126.32}, "sites": [["La", "4e", 0.1829, 0.1544, 0.2823], ["As", "4e", 0.3094, 0.6632, 0.1958], ["O", "4e", 0.1067, 0.6597, 0.6103], ["O", "4e", 0.1791, 0.0019, 0.7471], ["O", "4e", 0.3416, 0.6086, 0.0174], ["O", "4e", 0.3986, 0.2142, 0.1195]], "relaxed_in": "r²SCAN", "starting_structure": "a calculated one from the Materials Project"}, "ground_state": {"method": "r²SCAN", "program": "dft", "energy_above_hull_meV_per_atom": 0, "magnetic_order": "none"}, "notes_on_the_results": {"notes": ["The field's k-mesh was a little too coarse. So HSE06's response is corrected by two thirds of the change that r²SCAN shows from that mesh to a converged one, since HSE06's electronic permittivity changed by about that share in our tests. Uncorrected, the mean electronic permittivity is 3.38."]}, "run_times": {"this_property": ["HSE06 single point (24 atoms, 8 k-points): 18 s on 16 vCPUs (AMD EPYC).", "HSE06 DFPT permittivity and Born charges with their ground state (24 atoms, 8 k-points): 11 min on 16 vCPUs (AMD EPYC).", "r²SCAN DFPT permittivity and Born charges with their ground state (24 atoms, 8 k-points): 65 s on 16 vCPUs (AMD EPYC).", "r²SCAN DFPT permittivity and Born charges with their ground state (24 atoms, 36 k-points, further k-points of its own for the field's response): 23 s on 16 vCPUs (AMD EPYC).", "Together these used 3.3 vCPU-hours."]}}